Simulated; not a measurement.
{"fragment": "HCl", "formula": "HCl", "covered_by": "O*, 12 in the cell, or 10.4 a nm²", "face": "NiSi(111)", "about": "Part of a network of reactions for the thermal atomic layer deposition of NiSi on itself. The slab was cut from the crystal at rev-vdW-DF2's lattice (a = 5.156, b = 3.364, c = 5.600 Å), and is 8.2 Å thick, with its lowest 57% of atoms held and Ni and Si outermost. In rev-vdW-DF2 it had the lowest surface energy, by only 1 to 3%, of 39 endings of 9 low-index faces that aren't polar, each in its smallest cell, at chemical potentials midway between those of the film's equilibria with its two neighbouring solids. In rev-vdW-DF2's tests of this slab with Cl, CO and an adatom, a finer k-mesh than the energies' moved an energy of adsorption by up to 0.01 eV (0.8%), a wider cell (where the site was the same) by 0.009 eV (0.7%), and more held layers by 0.03 eV (2.3%), where the percentages are of those energies' mean size.", "method": "Plane-wave PAW DFT in our DFT code. rev-vdW-DF2 made the structures and vibrations, from starts that learned potentials proposed, and r²SCAN+rVV10, optB88-vdW and RPBE are single points on those structures. optB88-vdW is close kin to rev-vdW-DF2, so their agreement shows little. RPBE has no dispersion, so it binds large fragments too weakly, to the slab and to each other. A star marks what is adsorbed. Energies are electronic, with no zero-point energy unless they say so. PET-MAD ran with D3 dispersion. The slab is Ni42Si48, with its lowest 51 atoms held, in a cell of 1.16 nm² by 25 Å, with a dipole correction. Its k-mesh is 2×2 shifted for structures and 3×3 shifted for energies, which are extrapolated from a Gaussian smearing of 0.2 eV. Each energy had a search for lower electronic states. rev-vdW-DF2's also tested for a magnet, and the other methods have spin only where it found one. In a bond or a structure the slab's atoms are marked (s) and the layer's (l), and z is from the slab's highest atom under the layer alone. Atoms count as bonded within 1.22 times the sum of their covalent radii plus 0.1 Å, and hollows of different stacking aren't told apart. Wavenumbers are with the slab held still, so by the reduced mass the stretch of a bond to one of its atoms is too low, by up to about half where that atom is much the lighter. The layer is held still too, so the stretch of a heavy atom's bond to one of its light atoms can be several times too low. The layer's copies are spectators, and whatever the equation names is added to them. Every structure has that same count, which stay whole on the slab but are arranged anew, and its energy is taken against the layer alone, as its own search arranged it, which needn't be the lowest way. What is added can squeeze the spectators into the rest of a small cell, which can cost more than on a wide face at this coverage. Only a metal atom that is added, bare or in a complex, may bond to spectators, and not if one of its ligands is their like. Any other bond to one counts as another species, and so as another step. Whether such a layer would form, or last at a process's temperature, isn't tested here.", "the_layer_alone_in_rev-vdW-DF2": {"copies_by_their_bonds": {"O to 2 Si": 9, "O to 2 Ni and 1 Si": 1, "O to 1 Ni and 2 Si": 1, "O to 1 Ni and 1 Si": 1}, "it_rebuilds_the_face": "It moves atoms of the slab by up to about 1.8 Å."}, "known_errors": ["Against 9 binding energies of H, O and small molecules on Ru, Rh and Ir, derived from measurements, the mean absolute error was 0.33 eV (29% of the mean size) in rev-vdW-DF2, 0.49 (43%) in r²SCAN+rVV10, 0.33 (29%) in optB88-vdW and 0.29 (25%) in RPBE. In rev-vdW-DF2, all of them were too strong. RPBE's error is mostly that of NH₃ and two alkanes, which it binds too weakly or not at all. In rev-vdW-DF2, 7 differences between them of over 0.2 eV (0.61 on average) were 25% off, and 100% had the right sign. So rev-vdW-DF2 missed our pass mark (0.2 eV and 25%, with differences under 50% off and 85% right in sign). Trends between faces are barely tested. No measured case had a halogen, a precursor or a large ligand, or was on Mo or a compound.", "That check is of clean faces. Among spectators only two values were checked, water's binding among O on Ru and CO's barrier to burning among O on Rh (with 0.44 of a layer, against the measured 0.5), and the mean absolute error was 0.18 eV (20% of the mean size) in rev-vdW-DF2, 0.33 (37%) in r²SCAN+rVV10, 0.18 (21%) in optB88-vdW and 0.27 (30%) in RPBE. These are too few for a pass.", "A lower arrangement may exist. A fragment that is no step's reactant has seldom had such a start.", "Of 161 random states and tops on covered faces, a search twice as long from another seed found one lower by over 0.1 eV for 29 (18%), by 1.12 eV at most, and only a higher one for 25. It found one for 1 of the 2 that had none.", "In 14 random cases with no spin in the narrower cells, VASP's r²SCAN+rVV10 gave the saddles' heights over their two ends within 0.008 eV of this program's on average (1.0% of their mean size), and 0.04 eV at worst."], "search": "The learned potential PET-MAD relaxed 62 starts, and then 48 changes to the lowest. Some were set aside, as it bonded to a spectator (15 starts); it broke up (1 start). Another learned potential relaxed the lowest again. DFT relaxed 5 of the proposed structures.", "reaction": "HCl(g) → HCl*", "its_energy_eV": {"covered": {"rev-vdW-DF2": -0.32, "r²SCAN+rVV10": -0.4, "optB88-vdW": -0.34, "RPBE": 0.25, "range": "0.65 eV, 198% of their mean size (0.08 eV without RPBE)", "signs": "differ, but only by RPBE's"}, "clean": {"rev-vdW-DF2": -0.28, "r²SCAN+rVV10": -0.29, "optB88-vdW": -0.31, "RPBE": 0.04}}, "rise_from_the_clean_face_eV": {"rev-vdW-DF2": -0.04, "r²SCAN+rVV10": -0.11, "optB88-vdW": -0.03, "RPBE": 0.21, "range": "0.32 eV, of values near zero (0.08 eV without RPBE)", "signs": "differ, but only by RPBE's"}, "in_rev-vdW-DF2": {"bonded": "Cl to 1 Ni", "bonded_on_the_clean_face": "no bond to the slab", "bonds_to_the_slab_Å": {"Cl1–Ni(s)": [2.51]}, "own_bonds_Å": {"Cl1–H2": 1.33}, "bader_charge_e": 0.05, "bader_charges_e": {"Cl1": -0.34, "H2": 0.39}, "work_function_eV": {"the_layer_alone": 5.63, "with_it": 5.52}, "wavenumbers_cm-1": "73 117 142 496 637 2286", "to_the_nearest_spectators_Å": ["H2–O(l) 1.68", "Cl1–O(l) 2.99", "Cl1–O(l) 3.19"], "structure_Å": "Cl1 0.00 0.00 1.93; H2 -1.26 -0.34 1.65; Ni(s) 0.09 0.70 -0.48; O(l) -2.58 -0.50 0.63; O(l) 2.16 -0.20 -0.13; O(l) -2.10 2.11 0.78"}, "notes": ["HCl* is bound differently on the clean face (no bond to the slab), so the two faces' values are of unlike states."], "notes_on_the_results": {"doubts": ["HCl*, with the layer, moves an atom of the slab by about 1.96 Å, so it doesn't simply lie on the face as that was cut."]}, "run_times": ["a search for a fragment's layers with the learned potential PET-MAD (111 atoms): 2,216 s on 16 vCPUs (AMD EPYC).", "anneals by molecular dynamics, and relaxations with a learned potential, and not DFT (102 atoms): 138 s on one shared H100.", "relaxations with a learned potential, and not DFT, 2 runs (102 to 104 atoms): 2 to 3 s each on one shared H100.", "rev-vdW-DF2 relaxation of a slab in our DFT code, 10 runs (102 to 104 atoms): 75 to 295 s each on 16 vCPUs (AMD EPYC, Intel Xeon).", "rev-vdW-DF2 single point on a slab in our DFT code, with a search for lower electronic states, 7 runs (102 to 104 atoms): 29 to 714 s each on 16 vCPUs (AMD EPYC, Intel Xeon).", "a search for a fragment's poses with the learned potential PET-MAD (92 atoms): 257 s on 16 vCPUs (AMD EPYC).", "a search for a fragment's poses among spectators with the learned potential PET-MAD (104 atoms): 567 s on 16 vCPUs (Intel Xeon).", "r²SCAN+rVV10 single point on a slab in our DFT code, with a search for lower electronic states, 3 runs (102 to 104 atoms): 204 to 971 s each on 16 vCPUs (AMD EPYC, Intel Xeon).", "optB88-vdW single point on a slab in our DFT code, with a search for lower electronic states, 3 runs (102 to 104 atoms): 61 to 128 s each on 16 vCPUs (AMD EPYC, Intel Xeon).", "RPBE single point on a slab in our DFT code, with a search for lower electronic states, 3 runs (102 to 104 atoms): 56 to 93 s each on 16 vCPUs (AMD EPYC, Intel Xeon).", "rev-vdW-DF2 force constants of an adsorbate by finite differences in our DFT code (104 atoms): 190 s on 16 vCPUs (AMD EPYC)."]}